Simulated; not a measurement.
{"formula": "Ba3Ce2O6", "space_group": "C2/m", "property": "electric field gradients and quadrupole couplings", "method": {"name": "r²SCAN+U (U = 1 eV on Ce)", "program": "dft", "known_error": "In our tests on 74 crystals, none a known magnet or with a U, 83 quadrupole couplings lay typically 10% from the measured ones, but small ones can be far off, and in four salts with nearly degenerate d orbitals Fe's Mössbauer splittings were mostly 1.6 to 3 times too large."}, "notes": ["The gradients are for atoms at rest. Vzz is the tensor's principal value of largest size. A coupling is the size of eQVzz/h, for the isotope's tabulated quadrupole moment Q (Stone, IAEA, INDC(NDS)-0833, 2021). A site's number counts its element's sites in the structure's order.", "Spin–orbit coupling is left out, which can move the gradients at and beside Ce. In our tests it moved some heavy elements' by next to nothing, and Bi's in Bi₂Se₃ by over half.", "The gradients are those of the magnetic state, whose order, uneven filling of the orbitals or slight distortion can give a site a gradient or an asymmetry that the structure's symmetry forbids. Where it makes a site's atoms differ, the largest is given. An NQR line leaves out the hyperfine field of that order, which would split it.", "The remaining notes are on the crystal's structure and ground state.", "In our tests on UO₂, CeO₂ and CeF₃, the gap in r²SCAN+U was about 1 to 3 eV too narrow (against the measured gaps in Chen and Kaltsoyannis, J. Phys. Chem. C 126, 11426, 2022; Lukens et al., Chemical Science, 2023; and Itoh et al., Journal of Luminescence, 2009).", "r²SCAN+U can choose the wrong magnetic order, or give one to a crystal that really has none."], "caution": "The crystal's structure or ground state is in some doubt; see the notes after the results.", "values": {"sites": {"Ba1": {"Vzz_1e21_V_per_m2": 5.11, "asymmetry": 0.09, "isotope": "137Ba", "quadrupole_coupling_size_MHz": 29.1, "highest_NQR_line_MHz": 14.6}, "Ba2": {"Vzz_1e21_V_per_m2": -14.7, "asymmetry": 0.3, "isotope": "137Ba", "quadrupole_coupling_size_MHz": 83.8, "highest_NQR_line_MHz": 42.5}, "Ce": {"Vzz_1e21_V_per_m2": null}, "O1": {"Vzz_1e21_V_per_m2": -3.85, "asymmetry": 0.48, "Vzz_axis": "along b (towards a neighbouring Ce)", "isotope": "17O", "quadrupole_coupling_size_MHz": 2.38, "highest_NQR_line_MHz": 0.686}, "O2": {"Vzz_1e21_V_per_m2": -3.67, "asymmetry": 0.04, "Vzz_axis": "along its bonds to Ba and Ce", "isotope": "17O", "quadrupole_coupling_size_MHz": 2.27, "highest_NQR_line_MHz": 0.682}, "O3": {"Vzz_1e21_V_per_m2": -3.09, "asymmetry": 0.24, "Vzz_axis": "along c (towards a neighbouring Ce)", "isotope": "17O", "quadrupole_coupling_size_MHz": 1.91, "highest_NQR_line_MHz": 0.567}}}, "structure": {"cell": {"a": 22.085, "b": 4.558, "c": 4.523, "beta": 101.16}, "sites": [["Ba", "2a", 0, 0, 0], ["Ba", "4i", 0.1834, 0, 0.1351], ["Ce", "4i", 0.3996, 0, 0.4077], ["O", "4i", 0.0857, 0, 0.5849], ["O", "4i", 0.2981, 0, 0.2272], ["O", "4i", 0.4197, 0, 0.9249]], "relaxed_in": "r²SCAN+U (U = 1 eV on Ce)", "starting_structure": "a calculated one from the Alexandria database"}, "ground_state": {"method": "r²SCAN+U", "program": "dft", "energy_above_hull_meV_per_atom": 99, "magnetic_order": "antiferromagnetic", "kind_of_order_is_decided_in_this_method": false}, "notes_on_the_results": {"notes": ["In 10²¹ V/m², Vzz comes out as +19.5 (asymmetry 0.23) at Ce. That isn't given as a value, since the f shell may be partly filled, and this calculation can't be relied on for which of its orbitals are filled.", "By Löwdin's projections, O1's p orbital along the axis of Vzz holds 1.65 electrons, and the two across it 1.64 each on average; O2's p orbital along the axis of Vzz holds 1.65 electrons, and the two across it 1.64 each on average; O3's p orbital along the axis of Vzz holds 1.64 electrons, and the two across it 1.65 each on average. These counts move charge from anions to cations, so they compare only between sites with like neighbours, and to about 0.03 electron. In our tests an imbalance of under 0.2 electron followed the gradient poorly.", "The remaining notes are on the crystal's structure and ground state.", "The crystal's relaxation began in space group I4/mmm with 11 atoms in the primitive cell, and didn't keep that symmetry.", "The magnetic order is undecided, since the states that were compared may fill their orbitals differently.", "The electrons with a U may settle in several states, and this is the lowest that a search found in this cell. An order of f orbitals can distort a crystal far more here than it really does."]}, "run_times": {"this_property": ["r²SCAN+U single point with electric field gradients (22 atoms, 96 k-points, spin-polarised): 64 s on 16 vCPUs (AMD EPYC).", "r²SCAN+U single point (22 atoms, 96 k-points, spin-polarised): 89 s on 16 vCPUs (Intel Xeon).", "Together these used 41 vCPU-minutes."]}}